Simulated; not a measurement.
{"formula": "Ce2O(PO4)2", "space_group": "Cmce", "property": "spin–orbit splittings at the band edges", "method": {"name": "r²SCAN with spin–orbit coupling", "program": "dft", "known_error": "In our tests on 11 semiconductors with no atom heavier than tellurium, r²SCAN's split-off energies were typically 5% under the measured ones (in Carrier and Wei, arXiv:cond-mat/0403409), while its gaps are usually too narrow, and its spin splittings have had only one test against measurement (Sakano et al., arXiv:1205.3005)."}, "notes": ["The bands, and so the gap, were made self-consistent with spin–orbit coupling, with no atom moved.", "The crystal has an inversion, which with time reversal keeps every level twofold, so no band's spins are split.", "Coordinates of k are in the reciprocal axes of the conventional cell.", "The remaining notes are on the crystal's structure and ground state.", "The gap in r²SCAN is typically 20 to 30% too narrow, by our tests."], "structure": {"cell": {"a": 7.092, "b": 9.053, "c": 12.637}, "sites": [["Ce", "8f", 0, 0.2069, 0.0698], ["P", "8f", 0, 0.1078, 0.3576], ["O", "4a", 0, 0, 0], ["O", "8f", 0, 0.0587, 0.6237], ["O", "8f", 0, 0.1404, 0.2399], ["O", "16g", 0.1695, 0.1816, 0.4148]], "relaxed_in": "r²SCAN", "starting_structure": "a guess, made by putting other elements into another crystal's structure, and relaxing or resizing it with learned potentials"}, "values": {"r²SCAN_gap_without_the_coupling_eV": 2.01, "r²SCAN_gap_with_the_coupling_eV": 1.92, "valence_top_at": "near k = (0.28, 0, 0.33)", "conduction_bottom_at": "Γ", "valence_spin_splitting_meV": 0, "valence_spin_splitting_coefficient_α_eV_Å": 0, "conduction_spin_splitting_meV": 0, "conduction_spin_splitting_coefficient_α_eV_Å": 0}, "ground_state": {"method": "r²SCAN", "program": "dft", "energy_above_hull_meV_per_atom": 0, "magnetic_order": "none"}, "notes_on_the_results": {"notes": ["Without the coupling, neither edge is a threefold level that lies clear of the other bands, so no split-off energy is given."]}, "run_times": {"this_property": ["r²SCAN+SOC single point with band energies (26 atoms, 24 k-points, with a search for the band edges over many further k-points): 21 s on 16 vCPUs (AMD EPYC)."]}}